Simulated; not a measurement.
{"formula": "Sr3LaP3", "space_group": "P2_13", "property": "band gap under pressure", "method": {"name": "r²SCAN+rVV10, from cells of slightly less and more volume with the shape and atoms relaxed, at 0 K", "program": "dft", "known_error": "In our tests of r²SCAN on nine mostly stiff crystals without moments, the gap's dE/d ln V was on average 1.0 eV from the measured one and its dE/dP 7 meV per GPa, though a soft crystal's error per GPa can be many times that."}, "notes": ["The remaining notes are on the crystal's structure and ground state.", "The gap in r²SCAN+rVV10 is typically 20 to 30% too narrow, by our tests."], "structure": {"cell": {"a": 9.18}, "sites": [["Sr", "4a", 0.0658, 0.0658, 0.0658], ["Sr", "4a", 0.5692, 0.5692, 0.5692], ["Sr", "4a", 0.8138, 0.8138, 0.8138], ["La", "4a", 0.3126, 0.3126, 0.3126], ["P", "12b", 0.0079, 0.2505, 0.3783]], "relaxed_in": "r²SCAN+rVV10", "starting_structure": "a guess, made by putting other elements into another crystal's structure, and relaxing or resizing it with learned potentials"}, "values": {"gap_slope_with_pressure_meV_per_GPa": -49.4, "gap_slope_with_log_volume_eV": 2.37, "least_direct_gap_slope_with_log_volume_eV": 2.37, "hydrostatic_bulk_modulus_GPa": 48.0}, "ground_state": {"method": "r²SCAN+rVV10", "program": "dft", "energy_above_hull_meV_per_atom": 7, "band_gap_eV": 1.5, "magnetic_order": "none"}, "notes_on_the_results": {"notes": ["With 2% less and more volume (steps of 0.02 in ln V), and the shape and atoms relaxed, the pressure changes by +1.01 and −0.91 GPa, which is a bulk modulus of 48.0 GPa.", "The r²SCAN+rVV10 gap changes by −46 meV when squeezed and by +48 meV when stretched, so dE/d ln V is 2.37 eV and dE/dP is −49.4 meV per GPa.", "The gap stays direct, so the least direct gap has nearly the same slope.", "The remaining notes are on the crystal's structure and ground state.", "The crystal lies 7 meV per atom above another structure of this formula, one from our own calculations in space group R3c."]}, "run_times": {"this_property": ["r²SCAN+rVV10 relaxation in a fixed cell, 3 runs (28 atoms, 54 k-points): from 20 s (1 step) to 35 s (4 steps) on 16 vCPUs (AMD EPYC), summing to 86 s.", "r²SCAN+rVV10 single point with band energies, 3 runs (28 atoms, 3×3×3 k-mesh, bands at 6 k-points): 11 to 13 s each on 16 vCPUs (AMD EPYC), summing to 37 s.", "Together these used 33 vCPU-minutes."]}}